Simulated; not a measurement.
{"formula": "FeNiRh", "space_group": "Imm2", "property": "optical response and colour of a metal", "method": {"name": "r²SCAN", "program": "dft", "known_error": "In our tests on 21 metals, its reflectance near 633 nm missed the measured one by 4 percentage points in the median, but by 19 to 28 in copper, TiN and AuAl₂, and in an earlier test by 38 in VN."}, "notes": ["The spectrum is that of independent particles, without local fields or spin–orbit coupling. The free electrons' damping isn't calculated, but taken as 0.1 eV. The transitions between bands are smeared by 0.1 eV, and their lifetimes, which would smooth peaks and dips, are left out.", "A reflectance is a flat surface's at normal incidence, and the colour is that of its mirror reflection in daylight. They and ε are means over polarisations. The film is free-standing and has that mean ε, and the sunlight is AM1.5G. The sphere is far smaller than the wavelength, and a value for a range is a mean over photon energy.", "These are the figures of the magnetic order that is given, and can change much with that order. The plasma energy and colour can be far off if the moments are false.", "The lowest plasmon is taken as the first energy at which ε₁ rises through zero with an ε₂ under 2, or under 5 if that zero is sharp.", "The remaining notes are on the crystal's structure and ground state.", "r²SCAN puts the magnetic metals Cr, Fe and Co too low in energy beside many of their compounds, so one that has been made can seem unstable, most of all where that element is among its competing phases.", "r²SCAN can give a metal moments that are too large, or that the real one lacks, and can choose the wrong order."], "caution": "The crystal's structure or ground state is in some doubt; see the notes after the results.", "values": {"unscreened_plasma_energy_of_free_electrons_eV": 5.28, "least_unscreened_plasma_energy_over_polarisations_eV": 5.18, "polarisation_of_plasmon_and_onset": "none, as they are those of the mean ε", "lowest_plasmon_eV": null, "interband_onset_eV": null, "reflectance_percent": {"450 nm": 61, "550 nm": 61, "633 nm": 63, "650 nm": 64}, "permittivity_at_633_nm": {"ε1": -5.7, "ε2": 27}, "interband_ε2": {"0.5 eV": 32, "0.75 eV": 36, "1 eV": 42, "1.25 eV": 37, "1.5 eV": 40, "2 eV": 27, "3 eV": 19, "5 eV": 6.1}, "plasmonic_quality_−ε1/ε2_at_633_nm": 0.21, "colour_CIELAB": {"L*": 82, "a*": 1, "b*": 0, "C*": 1}, "sunlight_absorbed_by_an_opaque_piece_percent": 36, "daylight_through_a_10_nm_film_percent": 16, "width_of_hyperbolic_range_eV": 0.0, "absorption_of_a_small_sphere_in_water_um2_per_um3": {"400 to 700 nm": 11, "700 to 1350 nm": 3.5}, "mean_interband_ε2_from_800_to_2500_nm": 38}, "structure": {"cell": {"a": 2.854, "b": 2.999, "c": 8.75}, "sites": [["Fe", "2a", 0, 0, 0], ["Ni", "2a", 0, 0, 0.3516], ["Rh", "2a", 0, 0, 0.6667]], "relaxed_in": "r²SCAN", "starting_structure": "a calculated one from the Alexandria database"}, "ground_state": {"method": "r²SCAN", "program": "dft", "energy_above_hull_meV_per_atom": 97, "magnetic_order": "ferromagnetic"}, "notes_on_the_results": {"notes": ["The free electrons' plasma energy is 5.28 eV (5.2 along a, 5.2 along b and 5.4 along c). The mean ε₁ first rises through zero at 0.85 eV, but with an ε₂ of 44 that is too damped to count as a plasmon. The mean ε has no plasmon up to 24 eV.", "Up to 8 eV, the mean ε₂ of the transitions between bands has a local peak of 42 at 1.0 eV. It is already over 1 at 0.3 eV, the lowest energy that is looked at, so no onset is given.", "At 633 nm, depending on the polarisation, it reflects 65% along a, 61% along b and 62% along c, a contrast of 3 points by the unrounded values.", "The absorption of a small sphere of it in water has no strong, clear peak between 0.5 and 5 eV, but rises to 86 μm² per μm³ by 5 eV. The sphere's plasmon needs ε₁ near −3.5 and a small ε₂.", "From 0.70 eV to 1.68 eV, ε₁ is negative for one polarisation and positive for another. But to count as hyperbolic it has to be larger in size than ε₂ in both, and no such range is 0.05 eV wide. Within that stretch it comes nearest at 1.20 eV, where ε is 1.9 + 41i along a, −6.6 + 45i along b and 10 + 33i along c.", "The remaining notes are on the crystal's structure and ground state.", "The crystal's relaxation moved far from the starting structure.", "The ground state leaves out spin–orbit coupling, which is strong on Rh, and can change or remove the moments, and with them the order and any gap."]}, "run_times": {"this_property": ["r²SCAN single point with independent-particle optics (3 atoms, 6,480 k-points, 3,240-point k-mesh for the optics, 57 bands, k·p interpolation between the k-points, spin-polarised): 2.6 min on 16 vCPUs (Intel Xeon)."]}}